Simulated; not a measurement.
{"formula": "Mg2Ni3Rh", "space_group": "P6_3/mmc", "property": "electric field gradients and quadrupole couplings", "method": {"name": "r²SCAN", "program": "our DFT code", "known_error": "In our tests on 74 crystals, none a known magnet or with a U, 83 quadrupole couplings lay typically 10% from the measured ones, but small ones can be far off, and in four salts with nearly degenerate d orbitals Fe's Mössbauer splittings were mostly 1.6 to 3 times too large."}, "notes": ["The gradients are for atoms at rest. Vzz is the tensor's principal value of largest size. A coupling is the size of eQVzz/h, for the isotope's tabulated quadrupole moment Q (Stone, IAEA, INDC(NDS)-0833, 2021).", "The gradient at Ni is less sure than the known error says. In our repeats of gradients over 0.3 × 10²¹ V/m² that passed our other checks, our DFT code's and VASP's sizes differed by over a quarter at 17 of 48 sites of Ni and 12 of 44 of Ir, against 4% of all others.", "The gradients are those of the magnetic state, whose order, uneven filling of the orbitals or slight distortion can give a site a gradient or an asymmetry that the structure's symmetry forbids. Where it makes a site's atoms differ, the largest is given. An NQR line leaves out the hyperfine field of that order, which would split it."], "caution": "Some of these results are doubtful; see the notes after them.", "values": {"sites": {"Mg": {"Vzz_1e21_V_per_m2": 0.39, "asymmetry": 0.0, "Vzz_axis": "along c (towards a neighbouring Mg)", "isotope": "25Mg", "quadrupole_coupling_size_MHz": 1.89, "highest_NQR_line_MHz": 0.566}, "Ni": {"Vzz_1e21_V_per_m2": 0.8, "asymmetry": 0.2, "isotope": "61Ni", "quadrupole_coupling_size_MHz": 3.14, "highest_NQR_line_MHz": 1.58}, "Rh": {"Vzz_1e21_V_per_m2": -1.81, "asymmetry": 0.0}}}, "structure": {"cell": {"a": 4.785, "c": 8.16}, "sites": [["Mg", "4f", "1/3", "2/3", 0.0647], ["Ni", "6h", 0.8285, 0.657, 0.25], ["Rh", "2a", 0, 0, 0]], "relaxed_in": "r²SCAN", "starting_structure": "a guess, made by putting other elements into another crystal's structure, and relaxing or resizing it with learned potentials"}, "ground_state": {"method": "r²SCAN", "program": "our DFT code", "energy_above_hull_meV_per_atom": 0, "magnetic_order": "ferromagnetic"}, "notes_on_the_results": {"notes": ["At Ni and Rh, a coarser mesh of k-points may change the gradient by up to a quarter, or by 0.04 × 10²¹ V/m² where it is small.", "The remaining notes are on the crystal's structure and ground state.", "Learned potentials relaxed some other structures of this formula and put them higher, and DFT didn't calculate them, so one may still be lower.", "DFT often gives a metal weak moments that the real one lacks, so this one's may not be real."]}, "run_times": {"this_property": ["Our DFT code, r²SCAN single point with electric field gradients, 2 runs (12 atoms, spin-polarised): 23 s (726 k-points) and 34 s (1,352 k-points) on 16 vCPUs."]}}